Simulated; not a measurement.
{"formula": "TlBaO2Br", "space_group": "Cmcm", "property": "relaxed structure and formation energy", "method": {"name": "r²SCAN", "program": "dft", "known_error": "On oxides and halides in our tests, it missed measured formation enthalpies by 0.07 eV per atom and volumes by 1% on average. Its competing phases and elements may have used any of our builds. Put on one zero, their energies agreed within 0.13 meV per atom in nine of ten, but about one magnetic run in fifty ended in another state."}, "notes": ["A learned potential took the relaxation's first steps, and DFT finished it. No distortion of lower symmetry was looked for, except any that an order of spins or orbitals brings, so the crystal may be unstable against one.", "The values with spin–orbit coupling rest on a further run, with no atom moved. All the others leave it out.", "The hull is built from a list of measured and predicted phases of these elements, in the same method. Most of those were relaxed by a learned potential and then loosely by DFT, which in a few left the potential's cell as it was.", "Without spin–orbit coupling, which lowers free atoms of Tl, Pb, Bi and Po, the cohesive energy is too high.", "The gap in r²SCAN is typically 20 to 30% too narrow, by our tests."], "structure": {"cell": {"a": 4.457, "b": 12.402, "c": 8.019}, "sites": [["Tl", "4a", 0, 0, 0], ["Ba", "4c", 0, 0.279, 0.25], ["Br", "4c", 0, 0.5591, 0.25], ["O", "8f", 0, 0.1561, 0.5507]], "relaxed_in": "r²SCAN", "before_relaxation": {"source": "a calculated one from the Alexandria database", "space_group": "Cmcm", "cell": {"a": 4.498, "b": 12.58, "c": 8.15}, "sites": [["Tl", "4a", 0, 0, 0], ["Ba", "4c", 0, 0.279, 0.25], ["Br", "4c", 0, 0.5578, 0.25], ["O", "8f", 0, 0.1558, 0.5508]]}}, "values": {"formation_energy_eV_per_atom": -1.716, "energy_above_hull_meV_per_atom": 80, "cohesive_energy_eV_per_atom": 3.94, "band_gap_eV": 2.61, "gap_is_direct": false, "least_direct_gap_eV": 2.94, "density_g_per_cm3": 6.8, "volume_Å3_per_atom": 22.16, "magnetic_order": "none", "formation_energy_with_spin_orbit_eV_per_atom": -1.708, "band_gap_with_spin_orbit_eV": 2.63, "least_direct_gap_with_spin_orbit_eV": 2.96, "dimensions_of_bonding": 3, "is_polar": false, "nearest_neighbours_Å": {"Tl–O": 1.98, "Ba–O": 2.85, "Tl–Br": 3.09}, "neighbours": {"Tl": "2 O at 1.98 Å (180° apart) and 4 Br at 3.09 Å", "Ba": "6 O (2 at 2.85 and 4 at 2.86 Å) and 3 Br (1 at 3.47 and 2 at 3.52 Å)", "Br": "4 Tl at 3.09 Å and 3 Ba (1 at 3.47 and 2 at 3.52 Å)", "O": "1 Tl at 1.98 Å and 3 Ba (1 at 2.85 and 2 at 2.86 Å)"}, "shortest_distances_of_other_pairs_Å": {"Tl–Ba": 4.0}, "lowest_mixture_of_other_formulas": [{"formula": "Tl2BaO4", "space_group": "Pnma", "share_of_atoms": 0.467, "formation_energy_eV_per_atom": -1.443, "structure_is_from": "the Materials Project"}, {"formula": "Ba4OBr6", "space_group": "P6_3mc", "share_of_atoms": 0.367, "formation_energy_eV_per_atom": -2.667, "structure_is_from": "the Materials Project"}, {"formula": "Tl2O3", "space_group": "Ia-3", "share_of_atoms": 0.167, "formation_energy_eV_per_atom": -0.783, "structure_is_from": "the Materials Project"}], "energy_above_that_mixture_meV_per_atom": 66}, "notes_on_the_results": {"notes": ["Through its 4 Br and 2 O, Tl shares faces with 2 Ba, edges with 4 Tl and 4 Ba, and corners with 4 Tl (Tl–Br–Tl 152°) and 4 Ba. Through its 3 Br and 6 O, Ba shares faces with 2 Tl and 2 Ba, edges with 4 Tl and 4 Ba, and corners with 4 Tl and 4 Ba.", "The formation energy is relative to hcp Tl, bcc Ba, solid Br₂ and O₂ molecules.", "The crystal lies 80 meV per atom above another structure of this formula, one from our own calculations in space group C2/m. That structure has a formation energy of −1.796 eV per atom and 24.3 Å³ per atom, and is listed with 10 atoms in its primitive cell. On its own mesh of k-points, that structure's gap is 2.0 eV in r²SCAN.", "No moments survive from a start with parallel spins.", "The band gap is indirect, from the zone-boundary point k = (0, 1, 0) to Γ. The least direct gap lies at a point near k = (0, 0.17, 0). Here k is in the reciprocal axes of the conventional cell."]}, "run_times": {"relaxation_and_ground_state": ["The learned potential PET-MAD, first guess at the structure, which DFT may not use (10 atoms): 13 s on 4 vCPUs (Intel Xeon).", "r²SCAN single point, 3 runs (10 atoms): from 8 s (45 k-points) to 17 s (48 k-points, spin-polarised) on 4 vCPUs (Intel Xeon), summing to 40 s.", "r²SCAN relaxation (10 atoms, 48 k-points, 6 steps): 23 s on 4 vCPUs (Intel Xeon).", "r²SCAN single point with band energies, 3 runs (10 atoms, 48 k-points): from 9 s (bands at 8 k-points) to 22 s (bands at 72 k-points) on 4 vCPUs (Intel Xeon), summing to 41 s.", "r²SCAN+SOC single point with band energies (10 atoms, 45 k-points, bands at 12 k-points): 9 s on 16 vCPUs (Intel Xeon).", "Together these used 10 vCPU-minutes."]}}